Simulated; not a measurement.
{"formula": "MgTi2O5", "space_group": "Cmcm", "property": "the gap in a hybrid made for molecules, with unscreened exchange at long range", "method": {"name": "a long-range corrected hybrid, starting from the crystal as relaxed in r²SCAN", "program": "dft", "settings": {"hybrid": "CAM-B3LYP"}, "run_in": "CAM-B3LYP", "as_run": ["The DFT code calculated the crystal as relaxed in r²SCAN, with no atom moved, in CAM-B3LYP, which has 19% exact exchange at short range and 65% at long range, with parameters fitted to molecules."], "in_general": "CAM-B3LYP (Yanai et al., 2004) and LC-ωPBE (Vydrov and Scuseria, 2006) lack a crystal's screening. Spin–orbit coupling and zero-point motion are left out. Allowing for those, in our tests CAM-B3LYP's gaps were 1 to 3 eV too wide in semiconductors and main-group oxides, and LC-ωPBE's 4 to 5, reaching 5 and 7 with partly filled d shells. CAM-B3LYP was within about 1 eV in alkali halides and alkaline-earth fluorides. The DFT code gives the levels and the moments. Our own scripts find the band edges, taking levels between the k-mesh's points from a like hybrid of shorter range.", "caveats": ["Real samples have Mg and Ti partly exchanged. This is the fully ordered structure."]}, "notes": ["The DFT code calculated the crystal as relaxed in r²SCAN, with no atom moved, in CAM-B3LYP, which has 19% exact exchange at short range and 65% at long range, with parameters fitted to molecules."], "structure": {"cell": {"a": 3.728, "b": 9.724, "c": 10.015}, "sites": [["Mg", "4c", 0, 0.196, 0.25], ["Ti", "8f", 0, 0.1328, 0.5672], ["O", "4c", 0, 0.7833, 0.25], ["O", "8f", 0, 0.0465, 0.113], ["O", "8f", 0, 0.3137, 0.0623]], "relaxed_in": "r²SCAN", "starting_structure": "a calculated one from the Materials Project"}, "values": {"band_gap_by_CAM-B3LYP_in_eV": 7.59}, "notes_on_the_results": {"notes": ["Band gap (CAM-B3LYP): 7.59 eV, indirect, from Γ to the zone-boundary point k = (0, 1, 0). The least direct gap is 7.65 eV, at Γ. r²SCAN's own gap is 3.26 eV, and its least direct gap is 3.31 eV. Here k is in the reciprocal axes of the conventional cell."]}, "run_times": {"this_calculation": ["CAM-B3LYP single point (16 atoms, 30 k-points): 24 s on 16 vCPUs (Intel Xeon).", "The DFT code, double-range-separated hybrid single point with band energies (16 atoms, 30 k-points, bands at 5 k-points): 30 s on 16 vCPUs (AMD EPYC).", "Together these used 14 vCPU-minutes."]}}